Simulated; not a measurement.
{"formula": "Sr2ScUS6", "space_group": "P2_1/c", "property": "effective masses", "method": {"name": "r²SCAN without spin–orbit coupling or phonons, as the bare bands' conductivity masses, averaged over each edge's carriers at 300 K", "program": "The DFT code and BoltzTraP2 26.3.1"}, "notes": ["A carrier's mass is the harmonic mean over directions.", "The distance to the next band is the least at one k-point, among the states within 0.1 eV of the edge.", "Spin–orbit coupling splits a degenerate valence top, and can make the holes' density-of-states mass lighter.", "The moments are held in their order, which a real crystal may have lost at 300 K. Another order, even of nearly the same energy, can halve or double a heavy mass.", "Values are capped at 50 mₑ. A heavier mass is only rough, and the interpolation's noise can make it far too light.", "In reality an actinide's 5f bands are much changed by spin–orbit coupling and by correlation, which are left out, so the figures for any edge that is made of them are only a rough guide.", "The remaining notes are on the crystal's structure and ground state.", "A partly filled 5f shell has several states in r²SCAN, and a calculation can end in one that is up to 0.1 eV per atom above the lowest, with another gap and another ranking of the magnetic orders.", "The ground state's moments on uranium are the spins alone, without the orbital moments that spin–orbit coupling brings. The real moments on uranium, and their order, may be quite different, or they may vanish.", "r²SCAN puts the filled 5f levels of uranium too high and the empty ones too low, so the real gap may be much wider than r²SCAN's.", "With spin–orbit coupling a gap in r²SCAN is usually too narrow, so it needn't be nearer the real one than the gap without.", "r²SCAN can choose the wrong magnetic order, or give one to a crystal that really has none."], "caution": "Some of these results are doubtful; see the notes after them.", "values": {"electron_mass_mₑ": 3.7, "electron_masses_by_direction_mₑ": {"along c": 2.0, "along b": 3.3, "normal to the bc plane": 46}, "electron_density_of_states_mass_mₑ": 4.2, "effective_density_of_conduction_states_at_300_K_per_cm3": 2.1e+20, "distance_to_the_next_conduction_band_of_its_spin_eV": 0.0, "hole_mass_mₑ": "over 50", "hole_masses_by_direction_mₑ": {"at 8° from a": "over 50", "along b": "over 50", "at 8° from the normal to the ab plane": "over 50"}, "hole_density_of_states_mass_mₑ": 28, "effective_density_of_valence_states_at_300_K_per_cm3": 3.8e+21, "distance_to_the_next_valence_band_of_its_spin_eV": 0.0}, "structure": {"cell": {"a": 6.838, "b": 7.254, "c": 12, "beta": 124.29}, "sites": [["Sr", "4e", 0.2238, 0.0775, 0.7484], ["Sc", "2a", 0, 0, 0], ["U", "2d", 0.5, 0, 0.5], ["S", "4e", 0.1398, 0.1982, 0.4481], ["S", "4e", 0.2534, 0.6961, 0.4477], ["S", "4e", 0.349, 0.0254, 0.2476]], "relaxed_in": "r²SCAN", "starting_structure": "a calculated one from the Alexandria database"}, "ground_state": {"method": "r²SCAN", "program": "dft", "energy_above_hull_meV_per_atom": 0, "magnetic_order": "antiferromagnetic"}, "notes_on_the_results": {"notes": ["Holes: 3700 mₑ at 8° from a, 5400 along b and 8600 at 8° from the normal to the ab plane, with a harmonic mean of 5200. Their density-of-states mass, with all bands and valleys, is 28.2 mₑ. Two bands of one spin meet at the edge, to within 5 meV.", "The gap of these bands, 1.34 eV, is well under HSE06's, 2.51, so their edges may be other states than the real ones, or have other shapes.", "The magnetic cell is twice as large as the crystal's primitive cell. That folds the bands, so the next band can be the same one, brought from another wavevector.", "The remaining notes are on the crystal's structure and ground state.", "The ground state's band edges weren't searched for again with spin–orbit coupling, so its gap with that may be too wide."], "on_the_method": {"known_error": "We have no test on magnets or on bands as narrow as its electrons' and holes', whose masses depend strongly on the functional, and whose real carriers often hop as small polarons."}}, "run_times": {"this_property": ["r²SCAN single point with band energies, 10 runs (40 atoms, 45 k-points, spin-polarised): from 63 s (bands at 21 k-points) to 4.8 min (bands at 160 k-points) on 16 vCPUs, summing to 28 min.", "BoltzTraP2, band interpolation and Boltzmann transport (40 atoms, 28 bands, 412 irreducible k-points): 10 s on 4 vCPUs (AMD EPYC).", "Together these used 7.4 vCPU-hours."]}}